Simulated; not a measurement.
{"material": "amorphous Si₄₄C₃₀H₂₆ at 2.052 g/cm³", "family": "covalent amorphous films", "design": {"base": "Si", "second": "C", "second_percent": 30, "third": "H", "third_percent": 26, "fourth": null, "fourth_percent": 0, "packing": 88}, "nominal_atomic_percent": {"C": 30.0, "H": 26.0, "Si": 44.0}, "method": "One cell of this glass, which learned potentials quenched from the melt and DFT then relaxed. One cell's values scatter about the glass's. Springs hindered gas molecules from forming while it was hot, and where there is Si they also hinder any O from bonding to C or H. The density is an input. So fast a quench leaves far more dangling bonds than a real film has, and the composition may really crystallise or unmix. VASP then calculated the cells in r²SCAN+rVV10 at one k-point, without spin. A cell counts as relaxed if no force is over 0.15 eV/Å. A learned potential proposes how the ions follow a strain or a field, and directions in which it slides are pinned. That can leave one cell's modulus a fifth too high. The moduli are Voigt's averages, an upper bound. Neighbours are counted within 0.4 Å of the sum of their covalent radii but not across four-membered rings, and their means are over the atoms other than hydrogen. The mean bond length averages each kind of bond's median, and leaves out bonds to hydrogen. The formation energy is from the elements' crystals and molecules, whose runs had their own cutoff and k-meshes, with no correction. The electrons' responses are plain r²SCAN's. The spectrum is of independent electrons on a finer mesh, with the empty bands raised by HSE06's shift. The index is at 633 nm, from ε∞ in a finite field, with that spectrum's dispersion. A defect's absorption can pull a cell's index below √ε∞.", "check_against_measurements": {"summary": "Against measurements on deposited films, at their measured densities, this method's mean error, and its root-mean-square error in a change, were: Young's modulus 15% high and 31% (9 cases, and 4 with no value); index 31% high and 76% (10 cases, and 7 with no value); dielectric constant κ 4% low and 23% (13 cases, and 1 with no value). Over amorphous materials of all sorts, they were 1% high and 2% for 50 bond lengths, and 1% high and 13% for 53 coordination numbers. The index did no better than predicting no change. No formation energy or thermal conductivity was compared.", "properties": {"Young's modulus": {"bar": "missed, with an error in a change of 31%, against a bar of 22% and 143% for predicting no change", "least_change_taken_as_resolved": "37%"}, "dielectric constant κ": {"bar": "missed, with an error in a change of 23%, against a bar of 15% and 40% for predicting no change", "least_change_taken_as_resolved": "27%"}, "mean bond length": {"bar": "missed, with an error in a change of 2.7% among films, against a bar of 2% and 22% for predicting no change", "least_change_taken_as_resolved": "4%"}, "mean coordination number": {"bar": "missed, with an error in a change of 13% (15% among films), against a bar of 10% and 69% for predicting no change", "least_change_taken_as_resolved": "17%"}}, "failed": {"refractive index": "an error in a change of 76%, against a bar of 3.5% and 18% for predicting no change"}}, "caution": "Some of these results are doubtful; see the notes after them.", "atoms_in_the_cell": {"C": 37, "H": 32, "Si": 54}, "density_g_per_cm3": 2.052, "youngs_modulus_gpa": 102.186, "mean_coordination": 3.912, "mean_bond_length_angstrom": 1.945, "formation_energy_ev_per_atom": 0.121, "pressure_gpa": -1.561, "bulk_modulus_gpa": 55.725, "shear_modulus_gpa": 42.778, "failures": [], "structure_from_the_learned_potential": {"cubic_cell_side_angstrom": 11.728, "positions_angstrom": {"C": [[11.178, 5.013, 1.793], [9.103, 3.443, 6.369], [0.832, 10.93, 7.111], [0.469, 7.537, 3.126], [0.066, 11.628, 4.231], [8.315, 6.362, 1.099], [3.541, 7.037, 3.702], [11.144, 4.83, 4.503], [7.921, 9.564, 4.529], [1.271, 7.012, 6.038], [1.995, 4.768, 3.432], [3.63, 8.923, 1.427], [9.816, 2.081, 4.143], [10.465, 0.694, 1.416], [0.907, 10.254, 1.5], [9.878, 9.237, 2.1], [2.067, 9.571, 4.412], [9.0, 8.61, 10.677], [11.62, 7.653, 0.117], [2.987, 2.841, 0.951], [0.931, 2.195, 3.212], [10.094, 6.308, 6.83], [9.583, 11.727, 6.263], [5.036, 9.733, 3.883], [7.023, 9.206, 1.416], [8.413, 4.43, 3.16], [4.711, 4.415, 2.412], [10.806, 9.009, 5.453], [9.368, 6.997, 3.856], [8.529, 9.028, 7.542], [2.984, 11.706, 2.582], [11.489, 8.418, 8.561], [5.196, 6.81, 0.874], [6.472, 7.021, 3.604], [0.278, 2.068, 6.36], [2.206, 6.026, 1.058], [11.063, 10.49, 10.49]], "H": [[2.465, 1.289, 7.811], [0.807, 2.793, 10.935], [6.836, 6.223, 10.455], [8.11, 5.101, 8.357], [7.336, 1.865, 2.694], [5.734, 5.987, 6.237], [6.483, 8.424, 9.329], [6.757, 4.458, 0.315], [0.362, 5.144, 10.868], [10.235, 2.352, 10.951], [8.153, 1.741, 0.225], [6.405, 3.993, 5.899], [2.497, 8.347, 8.106], [0.989, 0.668, 11.593], [6.805, 1.927, 7.058], [3.938, 7.23, 6.484], [10.332, 4.277, 8.745], [2.801, 1.601, 10.245], [0.377, 1.184, 8.988], [1.767, 3.639, 8.058], [3.042, 11.083, 11.491], [3.218, 7.563, 10.696], [7.334, 11.478, 7.863], [2.74, 3.991, 10.244], [6.455, 0.086, 0.424], [5.797, 2.193, 0.953], [5.487, 2.372, 4.28], [5.727, 0.44, 2.725], [1.783, 10.107, 9.509], [4.904, 3.939, 11.26], [1.518, 6.233, 8.653], [5.331, 9.131, 11.037]], "Si": [[6.635, 6.858, 5.47], [2.812, 4.27, 5.085], [7.937, 8.614, 9.245], [3.078, 6.532, 5.494], [2.45, 10.816, 5.849], [7.929, 1.766, 4.037], [8.712, 10.936, 7.84], [7.347, 2.865, 6.035], [5.397, 8.667, 0.726], [10.23, 8.19, 7.144], [9.351, 11.085, 2.189], [2.65, 1.823, 2.476], [3.393, 7.251, 0.41], [11.655, 8.661, 1.629], [2.893, 4.485, 1.835], [6.624, 8.95, 3.301], [9.543, 2.18, 0.53], [1.019, 0.974, 7.665], [8.524, 11.335, 4.54], [7.166, 9.034, 6.166], [1.302, 7.492, 7.898], [4.985, 10.584, 5.653], [7.992, 6.172, 2.925], [10.914, 8.513, 10.454], [0.449, 10.146, 8.858], [9.364, 4.513, 1.549], [3.552, 8.823, 3.383], [7.582, 10.901, 0.746], [6.731, 5.939, 0.189], [4.646, 11.503, 3.484], [11.163, 10.8, 5.786], [0.414, 3.988, 3.184], [11.712, 11.416, 0.33], [11.078, 1.212, 3.108], [8.863, 6.354, 5.472], [5.019, 6.25, 2.713], [1.185, 1.261, 4.894], [1.387, 10.821, 3.226], [0.724, 8.321, 4.81], [9.143, 10.618, 10.385], [10.147, 1.861, 5.996], [8.651, 8.221, 0.866], [11.721, 5.595, 6.073], [9.547, 3.889, 4.48], [2.731, 10.485, 1.082], [10.91, 6.198, 3.26], [1.151, 3.702, 6.704], [1.979, 6.514, 2.854], [2.279, 2.783, 10.971], [9.401, 4.755, 7.692], [0.407, 5.94, 0.392], [4.306, 3.108, 3.754], [9.551, 8.792, 3.976], [4.841, 3.316, 0.873]]}}, "structure_relaxed_by_dft": {"cubic_cell_side_angstrom": 11.728, "positions_angstrom": {"C": [[11.176, 5.02, 1.788], [9.126, 3.453, 6.425], [0.858, 10.931, 7.11], [0.472, 7.567, 3.116], [0.073, 11.624, 4.235], [8.308, 6.321, 1.093], [3.54, 7.051, 3.688], [11.142, 4.84, 4.501], [7.929, 9.569, 4.516], [1.278, 7.031, 6.024], [1.99, 4.8, 3.431], [3.652, 8.936, 1.398], [9.804, 2.063, 4.182], [10.452, 0.717, 1.43], [0.907, 10.266, 1.486], [9.867, 9.245, 2.086], [2.093, 9.584, 4.399], [8.957, 8.593, 10.647], [11.57, 7.65, 0.112], [2.968, 2.863, 0.935], [0.923, 2.211, 3.226], [10.081, 6.302, 6.804], [9.602, 11.726, 6.3], [5.055, 9.752, 3.848], [7.038, 9.189, 1.39], [8.377, 4.468, 3.261], [4.698, 4.429, 2.405], [10.806, 9.022, 5.441], [9.379, 7.025, 3.813], [8.49, 9.031, 7.532], [2.985, 11.727, 2.559], [11.472, 8.423, 8.545], [5.193, 6.795, 0.859], [6.463, 7.045, 3.58], [0.301, 2.078, 6.384], [2.192, 6.044, 1.044], [11.077, 10.5, 10.485]], "H": [[2.48, 1.291, 7.849], [0.803, 2.804, 10.887], [6.815, 6.0, 10.467], [8.097, 5.162, 8.376], [7.323, 1.928, 2.756], [5.726, 5.939, 6.152], [6.549, 7.909, 9.201], [6.734, 4.393, 0.47], [0.356, 5.138, 10.854], [10.189, 2.425, 10.997], [8.125, 1.747, 0.261], [6.402, 3.972, 6.034], [2.486, 8.385, 8.097], [0.979, 0.716, 11.591], [6.867, 1.911, 7.159], [3.961, 7.217, 6.479], [10.323, 4.352, 8.828], [2.832, 1.661, 10.208], [0.366, 1.164, 9.007], [1.825, 3.672, 8.062], [3.034, 11.112, 11.466], [3.232, 7.572, 10.668], [7.294, 11.464, 7.813], [2.726, 4.058, 10.241], [6.451, 0.039, 0.378], [5.797, 2.186, 0.945], [5.449, 2.445, 4.32], [5.726, 0.515, 2.775], [1.795, 10.083, 9.521], [4.908, 3.942, 11.248], [1.527, 6.248, 8.647], [5.365, 9.097, 10.995]], "Si": [[6.652, 6.834, 5.439], [2.795, 4.294, 5.09], [7.946, 8.396, 9.191], [3.081, 6.55, 5.484], [2.47, 10.793, 5.873], [7.902, 1.761, 4.103], [8.685, 10.943, 7.846], [7.36, 2.851, 6.117], [5.417, 8.648, 0.696], [10.217, 8.199, 7.111], [9.334, 11.098, 2.19], [2.63, 1.844, 2.453], [3.397, 7.249, 0.383], [11.638, 8.682, 1.628], [2.889, 4.507, 1.83], [6.639, 8.963, 3.271], [9.508, 2.202, 0.582], [1.037, 0.977, 7.688], [8.534, 11.346, 4.551], [7.144, 9.033, 6.142], [1.305, 7.507, 7.885], [4.986, 10.532, 5.628], [7.978, 6.21, 2.921], [10.906, 8.526, 10.435], [0.465, 10.152, 8.858], [9.358, 4.552, 1.596], [3.569, 8.832, 3.36], [7.6, 10.887, 0.714], [6.707, 5.862, 0.217], [4.639, 11.525, 3.472], [11.179, 10.802, 5.8], [0.417, 4.002, 3.183], [11.714, 11.45, 0.334], [11.078, 1.212, 3.131], [8.909, 6.228, 5.377], [5.007, 6.263, 2.707], [1.192, 1.272, 4.908], [1.394, 10.83, 3.212], [0.729, 8.344, 4.801], [9.162, 10.587, 10.359], [10.168, 1.855, 6.035], [8.65, 8.196, 0.852], [0.006, 5.603, 6.071], [9.55, 3.862, 4.512], [2.737, 10.499, 1.058], [10.928, 6.216, 3.246], [1.159, 3.719, 6.732], [1.976, 6.541, 2.84], [2.28, 2.825, 10.943], [9.402, 4.787, 7.743], [0.399, 5.934, 0.379], [4.268, 3.136, 3.758], [9.559, 8.807, 3.958], [4.845, 3.319, 0.867]]}}, "notes_on_the_results": {"known_limit": "A later test found that the cells of amorphous Si₄₄C₃₀H₂₆ at 2.052 g/cm³ (a packing of 88) have partly unmixed. On average, H is 49% of the atoms in a cell's richer half and 9% in the other, where a random mix would give about 33% and 19%. The means over the cells may therefore depend on their size, and needn't be a uniform film's. "}, "run_times": ["melt and quenches on learned NEPs in LAMMPS, and an anneal on PET-MAD-S 1.6, 6 runs (123 to 124 atoms): 3,350 to 3,438 s each on 4 vCPUs (Intel Xeon).", "r²SCAN+rVV10 relaxation in VASP, 4 runs (123 atoms): 397 to 768 s each on 16 vCPUs (AMD EPYC, Intel Xeon).", "r²SCAN response to a field in VASP, with no result: 133 s on 16 vCPUs (AMD EPYC).", "r²SCAN+rVV10 elastic constants in VASP, 4 runs (123 atoms): 1,252 to 1,551 s each on 16 vCPUs (AMD EPYC).", "HSE06 levels in VASP, 2 runs (123 atoms): 97 to 157 s each on 16 vCPUs (AMD EPYC).", "r²SCAN optical spectrum in VASP, 2 runs (123 atoms): 580 to 650 s each on 16 vCPUs (AMD EPYC).", "r²SCAN response to a field in VASP (123 atoms): 977 s on 16 vCPUs (AMD EPYC).", "r²SCAN+rVV10 force constants in VASP (123 atoms): 844 s on 16 vCPUs (AMD EPYC)."]}